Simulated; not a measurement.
{"formula": "InBr2Cl", "space_group": "C2", "property": "relaxed structure and formation energy", "method": {"name": "r²SCAN+rVV10", "program": "dft", "known_error": "On layered crystals in our tests, it missed measured formation enthalpies by 0.08 eV per atom and volumes by 1.9% on average. Its competing phases and elements may have used any of our builds. Put on one zero, their energies agreed within 0.13 meV per atom in nine of ten, but about one magnetic run in fifty ended in another state."}, "notes": ["A learned potential took the relaxation's first steps, and DFT finished it. No distortion of lower symmetry was looked for, except any that an order of spins or orbitals brings, so the crystal may be unstable against one.", "The hull is built from a list of measured and predicted phases of these elements, in the same method. Most of those were relaxed by a learned potential and then loosely by DFT, which in a few left the potential's cell as it was.", "A label such as In1 counts that element's sites, in the structure's order.", "The formation energy is relative to fcc In, solid Br₂ and Cl₂ molecules.", "Our list of phases has no other structure of this formula, so none was compared.", "The gap of a halide in r²SCAN+rVV10 is typically 25 to 35% too narrow, by our tests."], "values": {"formation_energy_eV_per_atom": -1.156, "energy_above_hull_meV_per_atom": 3, "cohesive_energy_eV_per_atom": 2.89, "band_gap_eV": 3.21, "gap_is_direct": false, "least_direct_gap_eV": 3.36, "density_g_per_cm3": 4.37, "volume_Å3_per_atom": 29.49, "magnetic_order": "none", "dimensions_of_bonding": 2, "is_polar": true, "nearest_neighbours_Å": {"In–Cl": 2.55, "In–Br": 2.67}, "neighbours": {"In1": "2 Cl at 2.56 Å and 4 Br (2 at 2.67 and 2 at 2.68 Å) [InCl₂Br₄ octahedron, angles 86 to 93°]", "In2": "2 Cl at 2.55 Å and 4 Br (2 at 2.67 and 2 at 2.69 Å) [InCl₂Br₄ octahedron, angles 87 to 93°]", "Br1": "2 In at 2.67 and 2.69 Å (92° apart)", "Br2": "2 In at 2.67 and 2.68 Å (91° apart)", "Cl": "2 In at 2.55 and 2.56 Å (96° apart)"}, "shortest_distances_of_other_pairs_Å": {"In–In": 3.81}, "lowest_mixture_of_other_formulas": [{"formula": "InBr3", "space_group": "C2/m", "share_of_atoms": 0.667, "formation_energy_eV_per_atom": -1.007, "structure_is_from": "the Materials Project"}, {"formula": "InCl3", "space_group": "C2/m", "share_of_atoms": 0.333, "formation_energy_eV_per_atom": -1.461, "structure_is_by_analogy": true}], "energy_above_that_mixture_meV_per_atom": 3}, "structure": {"cell": {"a": 6.572, "b": 11.563, "c": 6.534, "beta": 108.16}, "sites": [["In", "2a", 0, 0, 0], ["In", "2a", 0, 0.3336, 0], ["Br", "4c", 0.232, 0.1653, 0.2519], ["Br", "4c", 0.2506, 0.3394, 0.748], ["Cl", "4c", 0.2466, 0.4878, 0.2276]], "relaxed_in": "r²SCAN+rVV10", "before_relaxation": {"source": "a calculated one from the Open Quantum Materials Database", "space_group": "C2", "cell": {"a": 6.734, "b": 11.858, "c": 7.127, "beta": 107.55}, "sites": [["In", "2a", 0, 0, 0], ["In", "2a", 0, 0.3336, 0], ["Br", "4c", 0.2193, 0.1658, 0.2322], ["Br", "4c", 0.2491, 0.3443, 0.765], ["Cl", "4c", 0.2468, 0.4834, 0.2092]]}}, "notes_on_the_results": {"notes": ["Through its 4 Br and 2 Cl, each In shares edges with 3 In.", "The strongest bonds, judged by their lengths, form layers, and the shortest contact between those is Br–Br at 3.78 Å.", "No moments survive from a start with parallel spins.", "The band gap is indirect, from the zone-boundary point k = (0, 1, 0) to Γ. The least direct gap lies at Γ. Here k is in the reciprocal axes of the conventional cell."]}, "run_times": {"relaxation_and_ground_state": ["The learned potential PET-MAD, first guess at the structure, which DFT may not use (8 atoms): 17 s on 4 vCPUs (Intel Xeon).", "r²SCAN+rVV10 single point (8 atoms, 36 k-points, spin-polarised): 15 s on 4 vCPUs (AMD EPYC).", "r²SCAN+rVV10 relaxation (8 atoms, 36 k-points, 7 steps): 15 s on 4 vCPUs (AMD EPYC).", "r²SCAN+rVV10 relaxation (8 atoms, 192 k-points, 5 steps): 16 s on 16 vCPUs (AMD EPYC).", "r²SCAN+rVV10 single point with band energies (8 atoms, 36 k-points, bands at 97 k-points): 8 s on 16 vCPUs (AMD EPYC).", "r²SCAN+rVV10 single point with band energies (8 atoms, 36 k-points, bands at 10 k-points): 9 s on 4 vCPUs (AMD EPYC).", "Together these used 10 vCPU-minutes."]}}